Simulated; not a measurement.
{"series": "Ions by the loss of Br from SiCl₄₋ₙBrₙ, in the gas", "what_changes": "the number of Cl ligands that Br replaces, n", "about": "These values are gathered from the members' own records, and the series may have further members that aren't given here. A pair of members is compared in the methods that have both. The methods disagree on it if two put it in opposite orders, each by more than any stated margin, and it's otherwise too close to tell if one is within that margin. Signs are counted likewise. A percentage is null where the mean size is within the margin. Agreement between methods doesn't show that they're right.", "quantities": [{"quantity": "the threshold at 0 K of dissociative attachment, with the electron on what is lost, in eV", "methods_and_checks": ["A threshold is the least energy that an electron has to bring for the parts at rest, with no barrier or resonance calculated, and a negative one means that the step gives out energy. Single points in PySCF, in a triple-zeta basis with diffuse functions (quadruple zeta for CCSD(T)), on ωB97X-D3(BJ) structures, with a shared spin–orbit shift and, unless the value is vertical, zero-point energy. A member may never have been made. Each ion has the lowest form that any start reached. Other isomers weren't searched for, and may lie lower. Thresholds of attachment aren't checked against measurements."], "members": [{"member": "e⁻ + SiCl3Br → SiCl3 + Br⁻", "ωB97M-V": 0.68, "PBE0-D3(BJ)": 0.57, "r²SCAN-D4": 0.48, "B2GP-PLYP-D3(BJ)": 0.63, "CCSD(T)": 0.65}, {"member": "e⁻ + SiCl2Br2 → SiCl2Br + Br⁻", "ωB97M-V": 0.62, "PBE0-D3(BJ)": 0.52, "r²SCAN-D4": 0.43, "B2GP-PLYP-D3(BJ)": 0.58, "CCSD(T)": 0.59}, {"member": "e⁻ + SiClBr3 → SiClBr2 + Br⁻", "ωB97M-V": 0.57, "PBE0-D3(BJ)": 0.47, "r²SCAN-D4": 0.38, "B2GP-PLYP-D3(BJ)": 0.53, "CCSD(T)": 0.54}, {"member": "e⁻ + SiBr4 → SiBr3 + Br⁻", "ωB97M-V": 0.52, "PBE0-D3(BJ)": 0.42, "r²SCAN-D4": 0.32, "B2GP-PLYP-D3(BJ)": 0.48, "CCSD(T)": 0.48}], "agreement": {"margin": 0.05, "all methods": {"on_each_member's_sign": {"agree": 4, "disagree": 0}, "on_each_pair's_order": {"agree": 3, "disagree": 0, "too_close_to_tell": 3}}, "PBE0-D3(BJ) against ωB97M-V": {"on_each_member's_sign": {"agree": 4, "disagree": 0}, "on_each_pair's_order": {"agree": 3, "disagree": 0, "too_close_to_tell": 3}, "mean_difference": -0.103, "mean_absolute_difference_as_percent_of_the_mean_size": 17.2, "mean_absolute_difference_in_changes_between_members_as_percent_of_their_mean_size": 5.7}, "r²SCAN-D4 against ωB97M-V": {"on_each_member's_sign": {"agree": 4, "disagree": 0}, "on_each_pair's_order": {"agree": 3, "disagree": 0, "too_close_to_tell": 3}, "mean_difference": -0.195, "mean_absolute_difference_as_percent_of_the_mean_size": 32.6, "mean_absolute_difference_in_changes_between_members_as_percent_of_their_mean_size": 7.5}, "B2GP-PLYP-D3(BJ) against ωB97M-V": {"on_each_member's_sign": {"agree": 4, "disagree": 0}, "on_each_pair's_order": {"agree": 3, "disagree": 0, "too_close_to_tell": 3}, "mean_difference": -0.0425, "mean_absolute_difference_as_percent_of_the_mean_size": 7.1, "mean_absolute_difference_in_changes_between_members_as_percent_of_their_mean_size": 5.7}, "CCSD(T) against ωB97M-V": {"on_each_member's_sign": {"agree": 4, "disagree": 0}, "on_each_pair's_order": {"agree": 4, "disagree": 0, "too_close_to_tell": 2}, "mean_difference": -0.0325, "mean_absolute_difference_as_percent_of_the_mean_size": 5.4, "mean_absolute_difference_in_changes_between_members_as_percent_of_their_mean_size": 5.7}}}, {"quantity": "the threshold at 0 K of dissociative ionisation, in eV", "methods_and_checks": ["A threshold is the least energy that an electron has to bring for the parts at rest, with no barrier or resonance calculated, and a negative one means that the step gives out energy. Single points in PySCF, in a triple-zeta basis with diffuse functions (quadruple zeta for CCSD(T)), on ωB97X-D3(BJ) structures, with a shared spin–orbit shift and, unless the value is vertical, zero-point energy. A member may never have been made. Each ion has the lowest form that any start reached. Other isomers weren't searched for, and may lie lower. The check that follows covers only the members that are marked as within it. On 16 measured thresholds of dissociative ionisation (of halomethanes, three hydrides and three carbonyls), ωB97M-V is off by a mean of 0.25 eV (2.1%), which passes the limit of 3% that was set beforehand, as do its trends."], "members": [{"member": "e⁻ + SiCl3Br → SiCl3⁺ + Br + 2 e⁻", "ωB97M-V": 11.66, "PBE0-D3(BJ)": 11.79, "r²SCAN-D4": 11.79, "B2GP-PLYP-D3(BJ)": 11.7, "CCSD(T)": 11.74}, {"member": "e⁻ + SiCl2Br2 → SiCl2Br⁺ + Br + 2 e⁻", "ωB97M-V": 11.53, "PBE0-D3(BJ)": 11.63, "r²SCAN-D4": 11.64, "B2GP-PLYP-D3(BJ)": 11.55, "CCSD(T)": 11.59}, {"member": "e⁻ + SiClBr3 → SiClBr2⁺ + Br + 2 e⁻", "ωB97M-V": 11.4, "PBE0-D3(BJ)": 11.49, "r²SCAN-D4": 11.49, "B2GP-PLYP-D3(BJ)": 11.41, "CCSD(T)": 11.45}, {"member": "e⁻ + SiBr4 → SiBr3⁺ + Br + 2 e⁻", "ωB97M-V": 11.29, "PBE0-D3(BJ)": 11.36, "r²SCAN-D4": 11.36, "B2GP-PLYP-D3(BJ)": 11.28, "CCSD(T)": 11.32}], "agreement": {"margin": 0.05, "all methods": {"on_each_member's_sign": {"agree": 4, "disagree": 0}, "on_each_pair's_order": {"agree": 6, "disagree": 0}}, "PBE0-D3(BJ) against ωB97M-V": {"on_each_member's_sign": {"agree": 4, "disagree": 0}, "on_each_pair's_order": {"agree": 6, "disagree": 0}, "mean_difference": 0.0975, "mean_absolute_difference_as_percent_of_the_mean_size": 0.9, "mean_absolute_difference_in_changes_between_members_as_percent_of_their_mean_size": 15.3}, "r²SCAN-D4 against ωB97M-V": {"on_each_member's_sign": {"agree": 4, "disagree": 0}, "on_each_pair's_order": {"agree": 6, "disagree": 0}, "mean_difference": 0.1, "mean_absolute_difference_as_percent_of_the_mean_size": 0.9, "mean_absolute_difference_in_changes_between_members_as_percent_of_their_mean_size": 16.1}, "B2GP-PLYP-D3(BJ) against ωB97M-V": {"on_each_member's_sign": {"agree": 4, "disagree": 0}, "on_each_pair's_order": {"agree": 6, "disagree": 0}, "mean_difference": 0.015, "mean_absolute_difference_as_percent_of_the_mean_size": 0.2, "mean_absolute_difference_in_changes_between_members_as_percent_of_their_mean_size": 12.9}, "CCSD(T) against ωB97M-V": {"on_each_member's_sign": {"agree": 4, "disagree": 0}, "on_each_pair's_order": {"agree": 6, "disagree": 0}, "mean_difference": 0.055, "mean_absolute_difference_as_percent_of_the_mean_size": 0.5, "mean_absolute_difference_in_changes_between_members_as_percent_of_their_mean_size": 12.9}}}, {"quantity": "the threshold at 0 K of dissociative attachment, with the electron on what remains, in eV", "methods_and_checks": ["A threshold is the least energy that an electron has to bring for the parts at rest, with no barrier or resonance calculated, and a negative one means that the step gives out energy. Single points in PySCF, in a triple-zeta basis with diffuse functions (quadruple zeta for CCSD(T)), on ωB97X-D3(BJ) structures, with a shared spin–orbit shift and, unless the value is vertical, zero-point energy. A member may never have been made. Each ion has the lowest form that any start reached. Other isomers weren't searched for, and may lie lower. Thresholds of attachment aren't checked against measurements."], "members": [{"member": "e⁻ + SiCl3Br → SiCl3⁻ + Br", "ωB97M-V": 0.88, "PBE0-D3(BJ)": 1.04, "r²SCAN-D4": 1.12, "B2GP-PLYP-D3(BJ)": 1.02, "CCSD(T)": 1.0}, {"member": "e⁻ + SiCl2Br2 → SiCl2Br⁻ + Br", "ωB97M-V": 0.76, "PBE0-D3(BJ)": 0.91, "r²SCAN-D4": 0.99, "B2GP-PLYP-D3(BJ)": 0.89, "CCSD(T)": 0.86}, {"member": "e⁻ + SiClBr3 → SiClBr2⁻ + Br", "ωB97M-V": 0.65, "PBE0-D3(BJ)": 0.8, "r²SCAN-D4": 0.87, "B2GP-PLYP-D3(BJ)": 0.78, "CCSD(T)": 0.73}, {"member": "e⁻ + SiBr4 → SiBr3⁻ + Br", "ωB97M-V": 0.54, "PBE0-D3(BJ)": 0.69, "r²SCAN-D4": 0.75, "B2GP-PLYP-D3(BJ)": 0.67, "CCSD(T)": 0.62}], "agreement": {"margin": 0.05, "all methods": {"on_each_member's_sign": {"agree": 4, "disagree": 0}, "on_each_pair's_order": {"agree": 6, "disagree": 0}}, "PBE0-D3(BJ) against ωB97M-V": {"on_each_member's_sign": {"agree": 4, "disagree": 0}, "on_each_pair's_order": {"agree": 6, "disagree": 0}, "mean_difference": 0.152, "mean_absolute_difference_as_percent_of_the_mean_size": 21.6, "mean_absolute_difference_in_changes_between_members_as_percent_of_their_mean_size": 2.7}, "r²SCAN-D4 against ωB97M-V": {"on_each_member's_sign": {"agree": 4, "disagree": 0}, "on_each_pair's_order": {"agree": 6, "disagree": 0}, "mean_difference": 0.225, "mean_absolute_difference_as_percent_of_the_mean_size": 31.8, "mean_absolute_difference_in_changes_between_members_as_percent_of_their_mean_size": 8.8}, "B2GP-PLYP-D3(BJ) against ωB97M-V": {"on_each_member's_sign": {"agree": 4, "disagree": 0}, "on_each_pair's_order": {"agree": 6, "disagree": 0}, "mean_difference": 0.133, "mean_absolute_difference_as_percent_of_the_mean_size": 18.7, "mean_absolute_difference_in_changes_between_members_as_percent_of_their_mean_size": 2.7}, "CCSD(T) against ωB97M-V": {"on_each_member's_sign": {"agree": 4, "disagree": 0}, "on_each_pair's_order": {"agree": 6, "disagree": 0}, "mean_difference": 0.095, "mean_absolute_difference_as_percent_of_the_mean_size": 13.4, "mean_absolute_difference_in_changes_between_members_as_percent_of_their_mean_size": 12.4}}}]}